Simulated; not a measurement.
{"material": "Hf0.5Zr0.5O2 with Ca on 3.12% of the cation sites and W on 3.12% of the cation sites, stress-free", "series": ["Hf0.5Zr0.5O2 with 1 X on cation sites and 1 W on cation sites, in a cell of 32 formula units, stress-free: the element X changes", "Fluorite oxides with 1 Ca on cation sites and 1 W on cation sites, in a cell of 32 formula units, stress-free: the host changes", "Hf0.5Zr0.5O2 with n Ca on cation sites and n W on cation sites, in a cell of 32 formula units, stress-free: the number n changes"], "method": "Plane-wave PAW DFT in our DFT code, with static nuclei, in a neutral periodic cell of 32 formula units, Hf15Zr15CaWO64. Structures were searched with the learned potential PET-MAD, which also proposed the steps, and relaxed on r²SCAN+rVV10's forces at the k-point (¼, ¼, ¼). Values in r²SCAN, PBEsol and LDA are each relaxed again in that functional, on its own lattice, and HSE06's are single points on the r²SCAN+rVV10 structures. Energies, gaps and charges are taken on four k-points that include Γ, after a search for lower electronic states, which also tries spin in the main method, and in the others if the gap is narrow. A gap is between the last filled and the first empty level there, a defect's included. The smooth cutoff is centred at 570 eV, or 510 eV in HSE06. The cell's edges are free and its angles held, but for the monoclinic phase's own. The polar phase's long axis is a, its polar and spacer layers alternate along b, and its polar axis is c. Space groups are those of the pure oxides. Each phase was tested for a plateau by relaxing its atoms further, towards 0.001 eV/Å, and then its cell if they moved, and any fall of over 0.5 meV per formula unit was kept. The cations are in one fixed quasi-random arrangement. Coordinations are Hoppe's effective ones, with their weighted bond lengths. The search for the tetragonal phase leans against forms in which Hf and Zr lose their eighth bond, and of two searches for a sevenfold phase, one that keeps it whole is preferred to one that half collapses. Two cells' levels are lined up by the mean electrostatic potential at their O atoms. There is no vibrational, surface or interface energy.", "known_errors": ["The checks against measurements give mean differences, for r²SCAN+rVV10 unless another method is named. Our marks were set beforehand. A value's is in brackets, and changes between compositions or stresses have to be within 50% of their size, with 80% going the right way.", "The polar phase's lattice constants, against measured ones of HfO2 with Ce, Y or Zr and of ZrO2: 0.6% off on 16 values (mark 1%). This met our marks.", "The HSE06 gap, against a film of Hf0.5Zr0.5O2: 6% too high on 1 value (mark 10%). This met our marks.", "The tetragonal phase's energy over the monoclinic's at 0 K, against the heats of that change in hot HfO2 and ZrO2: 28% too high on 2 values (mark 30%); the change is 98% off. This missed our marks.", "Whether the dopants with which one lab found a high remanent polarisation (Y, La, Sr, Ba, Nd, Sm and Er) favour polar over monoclinic HfO2, at 6.25%, more than those with a low one (Al, Ga, In, Mg, Co and Ni): 42 of 42 pairs go the right way. This met our marks. The order within either group wasn't tested.", "Which way HfO2's phases move with more Y, Sr, Ba, Mg or Ce, against experiment: 5 of 6 go the right way. This met our marks. The wrong one is Mg's.", "Other dopants weren't checked, nor the effects of vacancies or strain.", "VASP's r²SCAN+rVV10 differs by 6% on 23 energies (of 36 meV per formula unit on average).", "In undoped crystals, on 33 energies (of 47 meV per formula unit on average), the differences from the RPA are 6% for r²SCAN+rVV10, 33% for r²SCAN, 13% for PBEsol, 35% for LDA and 50% for HSE06.", "A doped cell's stress-free phases are searched twice, the second time harder. So a lower form may remain.", "Another quasi-random arrangement of the dopants changed 84 energies between phases by 24% on average, and 28 meV per formula unit at most."], "doubts": ["Some of these results are doubtful; see the notes after them."], "energy_over_the_polar_phase_meV_per_formula_unit": {"monoclinic (P2₁/c)": {"r²SCAN+rVV10": -33.0, "r²SCAN": -48.4, "PBEsol": -50.3, "LDA": -39.0, "HSE06": -57.3, "methods_agree_on_the_sign": "yes"}, "antipolar orthorhombic (Pbca)": {"r²SCAN+rVV10": -17.3, "r²SCAN": -12.7, "PBEsol": -14.5, "LDA": -17.1, "HSE06": -9.8, "methods_agree_on_the_sign": "yes"}, "tetragonal (P4₂/nmc)": {"r²SCAN+rVV10": 34.6, "PBEsol": 33.7, "LDA": 24.8, "HSE06": 33.7, "methods_agree_on_the_sign": "yes among these, but there is no value in r²SCAN"}}, "lowest_of_these": {"r²SCAN+rVV10": "monoclinic", "r²SCAN": "monoclinic", "PBEsol": "monoclinic", "LDA": "monoclinic", "HSE06": "monoclinic"}, "r²SCAN+rVV10_over_the_polar_phase_in_two_other_quasi_random_arrangements_searched_once_meV_per_formula_unit": [{"monoclinic": -34.8, "antipolar": -18.0, "tetragonal": 23.9, "Pbcn": 65.5}, {"monoclinic": -35.1, "antipolar": -13.8, "tetragonal": 31.6}], "changes": {"from": "Hf0.5Zr0.5O2, stress-free", "the monoclinic (P2₁/c) phase's energy over the polar phase's, in meV per formula unit": {"r²SCAN+rVV10": 5.9, "r²SCAN": 7.3, "PBEsol": 6.1, "LDA": 5.2, "HSE06": 8.3, "methods_agree_on_the_sign": "yes"}, "the antipolar orthorhombic (Pbca) phase's energy over the polar phase's, in meV per formula unit": {"r²SCAN+rVV10": -0.5, "r²SCAN": 0.3, "PBEsol": -0.5, "LDA": -1.2, "HSE06": 0.7, "methods_agree_on_the_sign": "too close to tell"}, "the tetragonal (P4₂/nmc) phase's energy over the polar phase's, in meV per formula unit": {"r²SCAN+rVV10": -19.3, "PBEsol": -16.8, "LDA": -14.4, "HSE06": -20.5, "methods_agree_on_the_sign": "yes among these, but there is no value in r²SCAN"}, "the polar phase's gap, in eV": {"r²SCAN+rVV10": -1.72, "r²SCAN": -1.68, "PBEsol": -1.52, "LDA": -1.59, "HSE06": -1.82, "methods_agree_on_the_sign": "yes"}, "the polar phase's last filled and first empty levels, in eV": {"HSE06": [0.09, -1.73]}}, "phases": {"polar orthorhombic (Pca2₁)": {"search": "PET-MAD relaxed 51 starts, of which 51 kept this phase, and r²SCAN+rVV10 refined 2.", "r²SCAN+rVV10": {"a_b_c_A": [5.255, 5.043, 5.07], "volume_per_cation_site_A3": 33.59, "by_element": {"Ca": {"coordination": 6.8, "bond_A": 2.296, "bader_charge_e": 1.58}, "Hf": {"coordination": 6.7, "bond_A": 2.131, "bader_charge_e": 2.73}, "Zr": {"coordination": 6.7, "bond_A": 2.141, "bader_charge_e": 2.69}, "W": {"coordination": 6.3, "bond_A": 1.97, "bader_charge_e": 3.14}, "O": {"coordination": 3.3, "bond_A": 2.128, "bader_charge_e": -1.34}}, "mean_anion_shifts_from_fluorite_A": {"tetragonal_along_a": 0.356, "polar_along_c": 0.284, "antipolar_along_c": 0.282}, "rms_shift_from_the_pure_phase_A": 0.08}, "r²SCAN": {"a_b_c_A": [5.274, 5.055, 5.086]}, "PBEsol": {"a_b_c_A": [5.247, 5.038, 5.064]}, "LDA": {"a_b_c_A": [5.199, 5.0, 5.02]}, "gap_eV": {"r²SCAN+rVV10": 2.86, "r²SCAN": 2.9, "PBEsol": 2.51, "LDA": 2.46, "HSE06": 3.9}}, "monoclinic (P2₁/c)": {"search": "PET-MAD relaxed 51 starts, of which 51 kept this phase, and r²SCAN+rVV10 refined 2.", "r²SCAN+rVV10": {"a_b_c_A": [5.266, 5.112, 5.211], "angles_deg": [90.0, 90.0, 99.1], "volume_per_cation_site_A3": 34.63, "by_element": {"Ca": {"coordination": 6.8, "bond_A": 2.285, "bader_charge_e": 1.57}, "Hf": {"coordination": 6.7, "bond_A": 2.127, "bader_charge_e": 2.72}, "Zr": {"coordination": 6.7, "bond_A": 2.138, "bader_charge_e": 2.68}, "W": {"coordination": 6.3, "bond_A": 1.973, "bader_charge_e": 3.13}, "O": {"coordination": 3.4, "bond_A": 2.128, "bader_charge_e": -1.34}}}, "r²SCAN": {"a_b_c_A": [5.311, 5.139, 5.205], "angles_deg": [90.0, 90.0, 99.4]}, "PBEsol": {"a_b_c_A": [5.28, 5.117, 5.196], "angles_deg": [90.0, 90.0, 99.6]}, "LDA": {"a_b_c_A": [5.22, 5.07, 5.164], "angles_deg": [90.0, 90.0, 99.5]}, "gap_eV": {"r²SCAN+rVV10": 2.74, "r²SCAN": 2.71, "PBEsol": 2.35, "LDA": 2.36, "HSE06": 3.75}, "last_filled_and_first_empty_levels'_shifts_from_the_polar_phase_eV": {"HSE06": [0.0, -0.15]}}, "antipolar orthorhombic (Pbca)": {"search": "PET-MAD relaxed 51 starts, of which 51 kept this phase, and r²SCAN+rVV10 refined 2.", "r²SCAN+rVV10": {"a_b_c_A": [5.239, 5.015, 5.071], "volume_per_cation_site_A3": 33.31, "by_element": {"Ca": {"coordination": 6.8, "bond_A": 2.301, "bader_charge_e": 1.58}, "Hf": {"coordination": 6.8, "bond_A": 2.134, "bader_charge_e": 2.73}, "Zr": {"coordination": 6.7, "bond_A": 2.144, "bader_charge_e": 2.69}, "W": {"coordination": 6.6, "bond_A": 1.982, "bader_charge_e": 3.14}, "O": {"coordination": 3.4, "bond_A": 2.131, "bader_charge_e": -1.34}}}, "r²SCAN": {"a_b_c_A": [5.249, 5.029, 5.086]}, "PBEsol": {"a_b_c_A": [5.232, 5.01, 5.065]}, "LDA": {"a_b_c_A": [5.193, 4.97, 5.021]}, "gap_eV": {"r²SCAN+rVV10": 2.89, "r²SCAN": 2.89, "PBEsol": 2.54, "LDA": 2.53, "HSE06": 3.94}, "last_filled_and_first_empty_levels'_shifts_from_the_polar_phase_eV": {"HSE06": [-0.11, -0.07]}}, "tetragonal (P4₂/nmc)": {"search": "PET-MAD relaxed 75 starts, of which 47 kept this phase, and r²SCAN+rVV10 refined 5.", "r²SCAN+rVV10": {"a_b_c_A": [5.193, 5.08, 5.07], "volume_per_cation_site_A3": 33.44, "by_element": {"Ca": {"coordination": 7.7, "bond_A": 2.342, "bader_charge_e": 1.59}, "Hf": {"coordination": 6.6, "bond_A": 2.137, "bader_charge_e": 2.74}, "Zr": {"coordination": 6.6, "bond_A": 2.149, "bader_charge_e": 2.7}, "W": {"coordination": 4.2, "bond_A": 1.83, "bader_charge_e": 3.08}, "O": {"coordination": 3.2, "bond_A": 2.128, "bader_charge_e": -1.35}}, "rms_shift_from_the_pure_phase_A": 0.15, "share_of_Hf_and_Zr_with_eight_bonds_of_those_that_vacancies_allow": 0.97}, "PBEsol": {"a_b_c_A": [5.177, 5.075, 5.063]}, "LDA": {"a_b_c_A": [5.112, 5.033, 5.022]}, "gap_eV": {"r²SCAN+rVV10": 3.25, "PBEsol": 2.87, "LDA": 2.76, "HSE06": 4.31}, "last_filled_and_first_empty_levels'_shifts_from_the_polar_phase_eV": {"HSE06": [-0.16, 0.25]}}, "non-polar orthorhombic (Pbcn)": {"search": "PET-MAD relaxed 51 starts, of which 50 kept this phase, and r²SCAN+rVV10 refined 2.", "not_found": "In r²SCAN+rVV10 it relaxed to a structure nearer to the polar phase. It ended 0.08 Å rms from the pure polar phase, with 0 atoms over 0.7 Å from its sites, and 3% of the way to another variant of it. That end lies at +0.0 meV per formula unit from the polar phase."}}, "r²SCAN+rVV10_structure_of_the_polar_phase": {"cell_A": [[10.51, 0.0, 0.0], [0.0, 10.087, 0.0], [0.0, 0.0, 10.14]], "fractional_positions": {"Ca": "0.0125 0.0078 0.0009", "Hf": "0.0178 0.0095 0.4990; 0.9853 0.2379 0.7501; 0.0144 0.5095 0.5018; 0.9810 0.7457 0.2542; 0.2669 0.2408 0.4999; 0.2650 0.7429 0.5024; 0.4886 0.2408 0.2539; 0.4845 0.2395 0.7506; 0.5170 0.5073 0.9991; 0.5179 0.5042 0.5027; 0.4836 0.7425 0.2477; 0.7349 0.0102 0.7516; 0.7665 0.2404 0.0002; 0.7685 0.2407 0.5022; 0.7681 0.7416 0.9978", "Zr": "0.9830 0.2399 0.2500; 0.0132 0.5079 0.9995; 0.9826 0.7440 0.7526; 0.2325 0.0109 0.2487; 0.2331 0.0080 0.7479; 0.2615 0.2377 0.9921; 0.2346 0.5073 0.7510; 0.2680 0.7453 0.9961; 0.5152 0.0094 0.0007; 0.5160 0.0062 0.4994; 0.4870 0.7400 0.7486; 0.7359 0.0111 0.2475; 0.7331 0.5106 0.2503; 0.7357 0.5061 0.7501; 0.7643 0.7428 0.5017", "W": "0.2317 0.5117 0.2497", "O": "0.1368 0.1579 0.1314; 0.1181 0.1468 0.3771; 0.1325 0.1446 0.6211; 0.1271 0.1549 0.8664; 0.0730 0.4219 0.1947; 0.1892 0.4157 0.4190; 0.0681 0.4075 0.6759; 0.1841 0.4131 0.9351; 0.1452 0.6382 0.1335; 0.1163 0.6416 0.3730; 0.1359 0.6421 0.6240; 0.1158 0.6424 0.8780; 0.0730 0.9061 0.1970; 0.1875 0.9127 0.4367; 0.0656 0.9101 0.6771; 0.1916 0.9050 0.9202; 0.3832 0.1187 0.1258; 0.3675 0.1073 0.3753; 0.3840 0.1081 0.6232; 0.3701 0.1023 0.8736; 0.3113 0.3617 0.1940; 0.4345 0.3390 0.4322; 0.3162 0.3392 0.6791; 0.4309 0.3412 0.9295; 0.3788 0.5982 0.1301; 0.3535 0.6011 0.3676; 0.3852 0.6044 0.6204; 0.3693 0.6049 0.8746; 0.3217 0.8434 0.1759; 0.4342 0.8343 0.4287; 0.3189 0.8380 0.6777; 0.4394 0.8362 0.9321; 0.6313 0.1482 0.1259; 0.6177 0.1463 0.3757; 0.6348 0.1446 0.6257; 0.6143 0.1451 0.8759; 0.5638 0.4089 0.1798; 0.6842 0.4083 0.4308; 0.5659 0.4077 0.6798; 0.6809 0.4084 0.9315; 0.6302 0.6455 0.1255; 0.6091 0.6418 0.3761; 0.6344 0.6413 0.6254; 0.6186 0.6437 0.8759; 0.5658 0.9120 0.1836; 0.6841 0.9111 0.4308; 0.5660 0.9107 0.6802; 0.6843 0.9126 0.9322; 0.8742 0.1145 0.1310; 0.8689 0.1066 0.3772; 0.8850 0.1037 0.6240; 0.8587 0.1166 0.8681; 0.8221 0.3504 0.1760; 0.9351 0.3412 0.4320; 0.8184 0.3394 0.6786; 0.9371 0.3388 0.9319; 0.8867 0.6111 0.1257; 0.8644 0.6062 0.3767; 0.8850 0.6053 0.6251; 0.8655 0.5960 0.8764; 0.8164 0.8410 0.1797; 0.9345 0.8390 0.4321; 0.8135 0.8404 0.6796; 0.9266 0.8271 0.9235"}}, "notes_on_the_results": {"doubts": ["In r²SCAN, the tetragonal phase distorted past our own limits for counting it as that phase. It ended 0.28 Å rms from the pure tetragonal phase, with 1 atom over 0.7 Å from its sites, and 37% of the way to the polar phase."]}, "run_times": ["one phase's search with PET-MAD, and its r²SCAN+rVV10 relaxations in our DFT code, 20 runs (96 atoms): 146 to 977 s each on 8 vCPUs (AMD EPYC, AMD EPYC 9755, Intel Xeon).", "tighter r²SCAN+rVV10 relaxations of the phases in our DFT code, 13 runs (96 atoms): 57 to 115 s each on 8 vCPUs (AMD EPYC 9755).", "r²SCAN+rVV10 single points in our DFT code, with a search for lower electronic states and Bader charges (96 atoms): 2,004 s on 8 vCPUs (AMD EPYC 9755).", "the phases, bands and saddle relaxed again in r²SCAN, in our DFT code, with steps from PET-MAD (96 atoms): 3,640 s on 8 vCPUs (Intel Xeon 6975P-C).", "tighter r²SCAN relaxations of the phases in our DFT code (96 atoms): 181 s on 8 vCPUs (AMD EPYC 9755).", "r²SCAN single points in our DFT code, with a search for lower electronic states (96 atoms): 664 s on 8 vCPUs (AMD EPYC 9755).", "the phases, bands and saddle relaxed again in PBEsol, in our DFT code, with steps from PET-MAD (96 atoms): 1,674 s on 8 vCPUs (AMD EPYC 9755).", "tighter PBEsol relaxations of the phases in our DFT code (96 atoms): 248 s on 8 vCPUs (AMD EPYC 9755).", "PBEsol single points in our DFT code, with a search for lower electronic states (96 atoms): 238 s on 8 vCPUs (AMD EPYC 9755).", "the phases, bands and saddle relaxed again in LDA, in our DFT code, with steps from PET-MAD (96 atoms): 2,158 s on 8 vCPUs (AMD EPYC 9755).", "tighter LDA relaxations of the phases in our DFT code (96 atoms): 177 s on 8 vCPUs (AMD EPYC 9755).", "LDA single points in our DFT code, with a search for lower electronic states (96 atoms): 230 s on 8 vCPUs (AMD EPYC 9755).", "HSE06 single points in our DFT code, with a search for lower electronic states (96 atoms): 68 s on one H100.", "r²SCAN+rVV10 single points in our DFT code, with a search for lower electronic states, 2 runs (96 atoms): 245 to 341 s each on 8 vCPUs (AMD EPYC 9755)."]}